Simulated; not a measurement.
{"formula": "Cs2RbGe2Br7", "space_group": "C2/m", "property": "doping limits", "method": {"name": "r²SCAN+rVV10 supercells of the charged native defects, at one k-point, corrected for their size, and set against HSE06's band edges", "program": "VASP 6.6.1, with our DFT code for the band edges and the permittivity, and pydefect 0.10.1 for the correction", "known_error": "Where two crystals' limits differed by 0.75 eV or more, the one with the lower value had reached the higher measured carrier density in 26 of 26 p-type pairs, mostly against three oxides, and 36 of 47 n-type ones, and in wide gaps the limits can be too hopeful by 0.7 eV or more."}, "notes": ["The limits are from vacancies of Cs, Rb, Ge and Br; interstitial Cs, Rb, Ge and Br; the antisites Br on Cs, Br on Rb, Br on Ge, Cs on Br, Rb on Br, Ge on Br, Ge on Cs, Ge on Rb, Cs on Ge and Rb on Ge. Net charges are in brackets, with any spin. With its electrons paired, each is taken at its usual charges, or, if it has none, at growing charges of both signs, up to one that is too great for it, and beyond 4 only as far as its ions' full charges lead. Unpaired electrons are tried where one of those states has a level for them. A listed state needn't be the defect's stable one anywhere in the gap, and at a high charge may include carriers that the host traps beside it. The supercell has 48 atoms, and its images lie 11.0 Å apart. There, at one mean-value k-point, away from Γ, VASP relaxed 150 defect structures with PBEsol, and then, with r²SCAN+rVV10, each defect's best at each charge that it held. A relaxation stops, often at its first step in the second functional, once it is predicted to gain under 4 meV more in the first or 8 meV in the second, and that gain is counted. One that runs out of steps may have up to 50 meV left. The size correction (after Kumagai and Oba) uses a static permittivity of 19 to 29 by axis.", "A limit is the Fermi level at which the first of these native defects costs nothing, and says nothing of whether a dopant dissolves or is shallow. The growth may be as rich in Br as the element is at 0 K, and isn't limited by the hot gas.", "The remaining notes are on the crystal's structure and ground state.", "The gap of a halide in r²SCAN+rVV10 is typically 25 to 35% too narrow, by our tests."], "values": {"host_band_gap_eV": 1.77, "p_type_limit_above_valence_band_eV": null, "n_type_limit_below_conduction_band_eV": null, "growth_for_these_limits": "the best for each doping"}, "structure": {"cell": {"a": 7.816, "b": 7.761, "c": 14.751, "beta": 104.49}, "sites": [["Cs", "4i", 0.179, 0, 0.3608], ["Rb", "2a", 0, 0, 0], ["Ge", "4i", 0.388, 0, 0.8049], ["Br", "2b", 0, 0.5, 0], ["Br", "4i", 0.3012, 0, 0.611], ["Br", "8j", 0.1673, 0.2425, 0.8144]], "relaxed_in": "r²SCAN+rVV10", "starting_structure": "a calculated one from the Alexandria database"}, "ground_state": {"method": "r²SCAN+rVV10", "program": "our DFT code", "energy_above_hull_meV_per_atom": 22, "magnetic_order": "none"}, "notes_on_the_results": {"notes": ["Aligned by the mean electrostatic potential, HSE06's valence-band top lies 0.18 eV below r²SCAN+rVV10's, and its conduction-band bottom 0.19 eV above r²SCAN+rVV10's, whose gap is 1.40 eV with the supercell's settings. The chemical potentials are bounded by the crystal's competing phases, calculated in our DFT code with r²SCAN+rVV10 at 0 K. Any lower form of its own formula is ignored. These energies put the crystal 23 meV per atom above its competing phases of other formulas, which is within the functional's error, so it is taken as level with them, which narrows the chemical potentials' range or fixes them.", "p-type limit: not settled, since the whole cell rearranged around Br on Cs (4+), which might pin first. The structures that did settle put it at −0.57 eV or more, counted from the valence-band top into the gap. Only with the Fermi level at that value would the Br vacancy (+) cost nothing. This is with chemical potentials, counted from the elements at 0 K, of −3.43 eV for Cs, −3.22 eV for Rb, −0.52 eV for Ge and −0.75 eV for Br, in equilibrium with solid RbBr from the Materials Project, solid CsGeBr₃ from the Materials Project, solid Cs₃Ge₂Br₉ (structure by analogy) and solid Rb₄GeBr₆ (structure by analogy). The limit depends on how stable solid Cs₃Ge₂Br₉ and solid Rb₄GeBr₆ really are, for which only a predicted structure was used.", "In that growth, with the Fermi level at the valence-band top, the formation energies, in the order in which the donors would pin it, are 0.57 eV for the Br vacancy (+), 1.37 eV for interstitial Ge (2+), 1.80 eV for Rb on Br (2+), 1.80 eV for Cs on Br (2+), 2.78 eV for Br on Ge (3+), 4.12 eV for Rb on Br (4+), 3.09 eV for Ge on Br (3+), 1.16 eV for interstitial Rb (+), 1.16 eV for Ge on Rb (+), 1.29 eV for interstitial Cs (+), 2.74 eV for Br on Cs (2+), 2.90 eV for Ge on Br (2+, spin 1/2), 2.99 eV for Br on Ge (2+, spin 1/2), 1.79 eV for Ge on Cs (+), 2.18 eV for Br on Ge (+), 2.23 eV for Br on Cs (+, spin 1/2), 2.30 eV for interstitial Br (+), 2.39 eV for interstitial Ge (+, spin 1/2), 2.83 eV for Ge on Br (+), 3.40 eV for Cs on Br (+, spin 1/2) and 3.40 eV for Rb on Br (+, spin 1/2). Where a defect costs more at a greater charge, by these energies it never takes that charge with the Fermi level in the gap. Around the Br vacancy (+), its 2 nearest Ge (at first 2.79 Å away) move about 0.1 Å outwards.", "n-type limit: not settled, since the whole cell rearranged around Br on Ge (3−), which might pin first. The structures that did settle put it at 1.17 eV or more, counted from the conduction-band bottom into the gap. With the Fermi level at that value, the Ge vacancy (2−) costs nothing. This is with chemical potentials, counted from the elements at 0 K, of −3.17 eV for Cs, −2.96 eV for Rb, 0.00 eV for Ge and −1.01 eV for Br, in equilibrium with elemental Ge, solid RbBr from the Materials Project, solid CsGeBr₃ from the Materials Project and solid Rb₄GeBr₆ (structure by analogy).", "In that growth, with the Fermi level at the conduction-band bottom, the formation energies, in the order in which the acceptors would pin it, are −2.34 eV for the Ge vacancy (2−), −1.05 eV for the Cs vacancy (−), −0.90 eV for interstitial Br (−), −0.83 eV for the Rb vacancy (−), −1.58 eV for Br on Cs (2−), −1.55 eV for Br on Rb (2−), −0.31 eV for Cs on Ge (−), −0.21 eV for the Ge vacancy (−, spin 1/2), −0.19 eV for Rb on Ge (−), 0.17 eV for Br on Rb (−, spin 1/2), 0.61 eV for the Br vacancy (2−, spin 1/2), 1.72 eV for Ge on Br (3−), 0.59 eV for Br on Cs (−, spin 1/2), 0.64 eV for the Br vacancy (−), 0.68 eV for Br on Ge (−), 1.84 eV for Ge on Br (2−, spin 1/2), 4.24 eV for Rb on Br (2−), 4.27 eV for Cs on Br (2−), 2.66 eV for Ge on Br (−), 3.98 eV for Rb on Br (−, spin 1/2) and 3.99 eV for Cs on Br (−, spin 1/2). Where a defect costs more at a greater charge, by these energies it never takes that charge with the Fermi level in the gap. For Br on Ge (2−) there is only a rough estimate from PBEsol, by which it would pin the Fermi level later. Around the Ge vacancy (2−), its 6 nearest Br (at first 2.58 to 2.94 Å away) move by up to 0.3 Å outwards and 0.1 Å inwards.", "Interstitial Ge (4+), interstitial Ge (3+), Br on Rb (2+), Br on Rb (+), Cs on Br (4+), Cs on Br (3+), Rb on Br (3+), Ge on Cs (3+), Ge on Cs (2+), Ge on Rb (3+) and Ge on Rb (2+) are left out, since each doesn't hold that charge here, and takes electrons from the valence band or from distant atoms. Br on Cs (4−), Br on Rb (4−), Br on Rb (3−), Cs on Br (4−), Cs on Br (3−) and Rb on Br (4−) are left out, since each doesn't hold that charge here, and gives electrons to the conduction band or to distant atoms. Whether a defect holds a charge was tested only in PBEsol or r²SCAN, so a state that is left out might be held with the Fermi level between r²SCAN's band edge and HSE06's. A hole or an electron in a wide orbital that is made of a band's own states is taken to move with that band's edge from r²SCAN to HSE06. The formation energies above include that change, which is 0.36 eV for Br on Cs (2+), 0.18 eV for Br on Cs (+, spin 1/2), 0.36 eV for Rb on Br (4+), 0.18 eV for the Ge vacancy (−, spin 1/2) and 0.18 eV for Br on Cs (−, spin 1/2)."]}, "run_times": {"this_property": ["Our DFT code, r²SCAN single point, 2 runs (12 atoms): 13 s (24 k-points) and 27 s (96 k-points) on 4 vCPUs (Intel Xeon).", "Our DFT code, r²SCAN single point with band energies (12 atoms, 24 k-points, bands at 78 k-points): 15 s on 16 vCPUs (Intel Xeon).", "Our DFT code, r²SCAN single point with band energies, 3 runs (12 atoms): from 19 s (48 k-points, bands at 4 k-points) to 24 s (24 k-points, bands at 30 k-points) on 4 vCPUs (Intel Xeon), summing to 66 s.", "Our DFT code, HSE06 single point (12 atoms, 48 k-points): 2.2 min on 32 vCPUs (Intel Xeon).", "Our DFT code, r²SCAN DFPT Γ-point phonons, permittivity and Born charges with their ground state (12 atoms, 72 k-points, 432-point k-mesh for the density and further k-points of its own for the field's response): 6.2 min on 16 vCPUs (Intel Xeon).", "Our DFT code, r²SCAN DFPT Γ-point phonons with their ground state (12 atoms, 243 k-points): 2.9 min on 16 vCPUs (Intel Xeon).", "pydefect, finite-size charge corrections, 194 runs: 1 to 3 s each on 4 vCPUs, summing to 7.2 min.", "Its runs, timed or not, include those on the perfect crystal, and any on an element, but not those behind its hull of competing phases."]}}